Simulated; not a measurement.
{"formula": "RbScS2", "space_group": "R-3m", "property": "orbital make-up of the electronic states", "method": {"name": "r²SCAN, with Löwdin's projections of the states", "program": "our DFT code", "known_error": "In our tests on 61 crystals, our DFT code and VASP agreed within 0.05 eV on a centre and 1 point on a share nine times in ten, but another choice of orbitals often changes a share by 10 to 60% of itself, and typically moves a centre by 0.1 eV, or by 0.3 for an early metal's d and 0.7 for a metal's p."}, "notes": ["Our DFT code projects the states on free atoms' orbitals, made orthogonal by Löwdin's method, and our own script averages over energy, so counts and shares are approximate.", "A shell's centre is the mean energy of the middle 80% of its filled states, over all its element's atoms, and its marks are the means around their 10% and 90% points. Its count includes its share of the bonds, so a formally empty shell has one too.", "Energies are from the valence-band top, and states are counted down to −17 eV. A shell may have gaps between its marks, so its centre is a mean and needn't be a level. Weight in a distant band can pull a mark far out, and the centre too.", "The shares of the highest filled and the lowest empty state are means over any states that are degenerate with them. Those within 0.3 eV can differ, since a flatter band nearby can outweigh that state.", "The rest of the states lies in shells that aren't named, such as most elements' outer s, or in no orbital, as between the atoms. Most metals' empty p shells aren't projected on, so their neighbours' counts and shares take in part of that weight.", "The d shell of Sc is wide enough to take in part of the neighbours' states, so its weight in the filled states can be too high.", "These states are calculated without spin–orbit coupling, which would split Rb 4p.", "The remaining notes are on the crystal's structure and ground state.", "The gap in r²SCAN is typically 20 to 30% too narrow, by our tests."], "values": {"filled_shells": {"Rb 4p": {"electrons_per_atom": 6.0, "centre_eV": -10.69, "lower_mark_eV": -11.5, "upper_mark_eV": -10.3}, "Sc 3d": {"electrons_per_atom": 1.6, "centre_eV": null, "lower_mark_eV": null, "upper_mark_eV": -1.2}, "S 3p": {"electrons_per_atom": 5.0, "centre_eV": -1.78, "lower_mark_eV": -3.0, "upper_mark_eV": -0.6}}, "shares_within_0.3_eV_of_the_valence_band_top_percent": {"S 3p": 95, "Sc 3d": 3, "the rest": 2}, "shares_within_0.3_eV_of_the_conduction_band_bottom_percent": {"Sc 3d": 78, "S 3p": 6, "the rest": 16}, "shares_of_the_highest_filled_state_percent": {"S 3p": 99, "the rest": 1}, "shares_of_the_lowest_empty_state_percent": {"Sc 3d": 76, "S 3p": 5, "the rest": 19}}, "structure": {"cell": {"a": 3.85, "c": 22.754}, "sites": [["Rb", "3a", 0, 0, 0], ["Sc", "3b", 0, 0, 0.5], ["S", "6c", 0, 0, 0.2278]], "relaxed_in": "r²SCAN", "starting_structure": "a measured one from the Crystallography Open Database"}, "ground_state": {"method": "r²SCAN", "program": "our DFT code", "energy_above_hull_meV_per_atom": 0, "magnetic_order": "none"}, "notes_on_the_results": {"notes": ["Part of Sc 3d lies far down, among the s bands, which pull its lower mark down to −8.6 eV, and can pull its centre too, which comes out at −2.32 eV, so neither is given as a value.", "The highest energy at which Rb 4p holds most of the states is −10.01 eV, and the next band begins 6.35 eV above that."]}, "run_times": {"this_property": ["Our DFT code, r²SCAN single point with density of states (4 atoms, 8×8×8 k-mesh, 17×17×17 k-mesh for the density of states): 7 s on 16 vCPUs (AMD EPYC)."]}}